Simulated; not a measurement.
{"formula": "Li4BiSc3S8", "space_group": "R-3m", "property": "effective masses", "method": {"name": "r²SCAN without spin–orbit coupling or phonons, as the bare bands' conductivity masses, averaged over each edge's carriers at 300 K", "program": "The DFT code and BoltzTraP2 26.3.1", "known_error": "In our tests against HSE06 with spin–orbit coupling, r²SCAN's mean masses were 8% off for the electrons of 12 semiconductors and 13% off for the holes of nine, which were mostly too light."}, "notes": ["A carrier's mass is the harmonic mean over directions.", "The distance to the next band is the least at one k-point, among the states within 0.1 eV of the edge.", "Spin–orbit coupling on its heavy atoms can change the masses markedly.", "The calculated cell is nearly 4 copies of a smaller one. That folds the bands, so the next band can be the same one, brought from another wavevector."], "caution": "The crystal's structure or ground state is in some doubt; see the notes after the results.", "values": {"electron_mass_mₑ": 0.85, "electron_masses_by_direction_mₑ": {"in the ab plane": 0.74, "along c": 1.2}, "electron_density_of_states_mass_mₑ": 1.4, "effective_density_of_conduction_states_at_300_K_per_cm3": 4.2e+19, "distance_to_the_next_conduction_band_eV": 0.0, "hole_mass_mₑ": 0.84, "hole_masses_by_direction_mₑ": {"in the ab plane": 0.68, "along c": 1.6}, "hole_density_of_states_mass_mₑ": 3.0, "effective_density_of_valence_states_at_300_K_per_cm3": 1.3e+20, "distance_to_the_next_valence_band_eV": 0.83}, "structure": {"cell": {"a": 7.554, "c": 18.369}, "sites": [["Li", "3a", 0, 0, 0], ["Li", "9e", 0.5, 0, 0], ["Bi", "3b", 0, 0, 0.5], ["Sc", "9d", 0.5, 0, 0.5], ["S", "6c", 0, 0, 0.2457], ["S", "18h", 0.1581, 0.8419, 0.0849]], "relaxed_in": "r²SCAN", "starting_structure": "a calculated one from the Alexandria database"}, "ground_state": {"method": "r²SCAN", "program": "dft", "energy_above_hull_meV_per_atom": 21, "magnetic_order": "none"}, "notes_on_the_results": {"notes": ["Two bands meet at the conduction bottom, to within 5 meV.", "The remaining notes are on the crystal's structure and ground state.", "Spin–orbit coupling narrows the gap in r²SCAN little, if at all. In our tests on such compounds of Pb, Bi or Po, that gap was typically 20 to 30% narrower than HSE06's, which may itself be too wide."]}, "run_times": {"this_property": ["r²SCAN single point with band energies (16 atoms, 3×3×3 k-mesh, bands at 32 k-points): 21 s on 4 vCPUs (Intel Xeon).", "r²SCAN single point with band energies, 5 runs (16 atoms, 3×3×3 k-mesh): from 5 s (bands at 166 k-points) to 31 s (bands at 320 k-points) on 16 vCPUs, summing to 1.8 min.", "BoltzTraP2, band interpolation and Boltzmann transport (16 atoms, 4 bands, 606 irreducible k-points): 19 s on 4 vCPUs (AMD EPYC).", "Together these used 31 vCPU-minutes."]}}